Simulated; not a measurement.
{"property": "capture of carriers at a defect's level", "host": "monoclinic HfO₂", "formula": "HfO2", "space_group": "P2_1/c", "defect": "Si on a site of Hf next to Sn on a site of Hf", "symbol": "Si_Hf–Sn_Hf", "level": "(+1/0)", "series": ["Capture at the levels of Si_Hf–Sn_Hf in monoclinic HfO₂", "Capture at the (+1/0) level of Si_Hf in monoclinic HfO₂, alone and with a neighbouring defect", "Capture at the (+1/0) level of Sn_Hf in monoclinic HfO₂, alone and with a neighbouring defect"], "method": "Every value is calculated by DFT, and not measured, in our plane-wave PAW DFT code. Each is under its method's name: the screened hybrid HSE06; DD-r²SCAN, which is r²SCAN with a share of 1/ε∞ = 0.22 of unscreened exact exchange; the middle-range hybrid HISS; or plain r²SCAN, whose gap is too narrow. The cell has 144 sites, on r²SCAN's lattice, with one mean-value k-point and smooth cutoffs centred on 510 eV (HSE06 and HISS) and 540 eV (DD-r²SCAN and r²SCAN). Each charge's start came from a search of many sites, shapes and spins in r²SCAN and HSE06, on an earlier build. HSE06 relaxed those starts. To find two states that a downhill path joins, one charge's structure is then given the other charge and relaxed. Each method relaxed both states at those spins, and followed each along the line through the minima, with closed shells kept unpolarised. Lower electronic states were searched for at both minima's structures, and not at the other points. The points take a looser SCF tolerance than the default, which moved a test's energy by under 0.2 meV. Where the carrier leaves its orbital on the defect, the difference of the two curves is extended as a straight line. Levels have Kumagai and Oba's correction (Phys. Rev. B 89, 195205), and count from that method's own band edges. The ions beyond the cell are added, as a second vibration that a point charge displaces, to the relaxation energies, Huang–Rhys factors, light, barriers and cross-sections. Cross-sections follow Alkauskas, Yan and Van de Walle (Phys. Rev. B 90, 075202), on each method's anharmonic curves. All take HSE06's electron–phonon coupling with the bands within 26 meV of the edge, uncorrected for the cell's charge, and a point charge's Sommerfeld factor at HSE06's harmonic mean mass. That analysis is by our own code. There is no spin–orbit coupling, dispersion term, vibrational entropy or narrowing of the gap by vibrations.", "lab_check": {"result": "This kind missed most of the marks that were set before it was compared with measurements. Only its levels passed. The figures are HSE06's, mostly for Si, Ge and GaN, and no gate oxide or silicon nitride was checked.", "levels": "Passed in HSE06 and DD-r²SCAN, and missed in the other two. 55 of 57 were found, and missed by 0.13 eV on average (10% of the gap), and by up to 0.67. DD-r²SCAN's missed by 0.13, HISS's by 0.18 and r²SCAN's by 0.28. Differences within a host missed by 0.14 eV, which is 90% of their mean size, though those over 0.2 eV had the right sign in 93% of pairs. The only three in oxides (Ga₂O₃ and ZnO) were all about 0.4 eV too shallow (34 to 71% of their depth). HSE06's gaps of GaN and AlN are 8% too narrow, and the other hybrids' 5 to 16% too wide. Oxides' gaps may be further off.", "relaxation_energies": "Missed. 20 were too large by 0.17 eV on average (53% of the measured mean), as an offset and not a factor, and the other hybrids' were larger still. In GaN about 0.07 eV of that comes from how the measured ones are defined. Changes within a host were good to 28%, and those over 0.1 eV had the right sign in 96% of pairs. Ten phonon energies were 37% too low, largely as they leave out the ions beyond the cell.", "light": "Missed. All 16 energies were too low, by 0.45 eV on average (17%; DD-r²SCAN's missed by 12% and HISS's by 11%) and by up to 1.3 in ZnO, though changes over 0.2 eV within a host all had the right sign. Ten widths in GaN were within 11% on average, but their order was unreliable.", "cross_sections": "Missed badly. 30 of 44 got a value. The 16 that release under three times their relaxation energy were off by a median factor of 10, and by up to 10⁵. The other 14 were off by a median factor of about 6,000, and by up to 10¹⁰ or more, nearly all too low, as were all 7 at attractive centres.", "barriers": "Missed. The cross-sections' own had a value for only 11, which missed by 0.02 eV on average, or as much as their size. Of the 16 classical barriers on the curves, 8 were under 0.1 eV, and the rest were 0.12 to 2.3 eV. So a high barrier or a small cross-section here doesn't show that the real capture is slow."}, "known_error": "A random sample, of 69 levels of 25 defects, was repeated in HSE06 in a cell about twice as large, at one k-point. In gaps over 2 eV the levels moved by 0.3% of the gap on average, the relaxation energies by 1.5% of their mean and the barriers by 5% of theirs. In narrower gaps those were 1.3%, 7% and 27%, the last mostly in a few cases. Cross-sections typically moved under twofold, but at worst by over 10⁵ (in Ge). By the later, fuller set of those repeats, about one in nine distances between the minima, and one in seven Huang–Rhys factors, moved by 10% or more. Searching 26 crossings in all coordinates changed their barriers by about 20% of their mean, and lowered 5 by over 0.1 eV. In a small cell, VASP's HSE06 repeated 172 sums of the two relaxation energies to 0.3% of their mean in the wider gaps, and to 0.5% in the narrower. In one more it ended in another electronic state, and was 55% higher. A barrier that rests on an extended curve is rough. Searching 61 defects again, with three times the random moves, found a lower state at 7 of their 183 stable charges (4%).", "definitions": "Q is the mass-weighted distance along the straight line from the higher charge's minimum (x = 0) to the lower's (x = 1). A charge's relaxation energy is its energy at the other's structure above its own minimum. Its phonon energy is from the cell's curvature along Q about that minimum, and its Huang–Rhys factor counts the phonons in its relaxation. A barrier on the curves is the least classical energy at which the two states meet, with the carrier at its band's edge. Tunnelling or a crossing off the line can make a real activation energy far lower, and a repulsive centre's field adds to it. Marcus's is (released − λ)²/4λ, for the mean relaxation energy λ, where the two are within twofold. A capture is inverted if it releases more than the final charge's relaxation energy. Light's energies are vertical ones, between the level and that band's edge. They're given where they lie in the gap and both charges keep the carrier on the defect, and don't show that it glows. A width is at half height, for a Gaussian. It takes one vibration along the line for all those in the cell, and so is narrower than they would give wherever soft and stiff ones both take part. A cross-section is for direct capture by many phonons alone, into one final structure, and is the coefficient over √(3kT/m), with the density-of-states mass. It leaves out capture through excited or hydrogen-like states, other vibrations, Auger capture and light, so a real one can be far larger. The carrier is taken to be in its band, though many oxides trap holes by themselves. A host's atom between the sites, with an empty site beside it, has sometimes just swung aside by about 1 Å, with its bonds whole. A small v is a vacancy.", "notes_with_values_in_HSE06_unless_they_name_another_method": ["In this host HSE06 traps a hole with no defect, about 0.11 eV from its band's edge. So a defect binds one only by as much as its level is deeper than that."], "band_gap_eV": {"HSE06": 5.72, "DD-r²SCAN": 6.58, "HISS": 6.58, "r²SCAN": 4.59}, "level_above_valence_band_eV": {"HSE06": 0.8, "DD-r²SCAN": 1.24, "HISS": 1.22, "r²SCAN": 0.17}, "distance_between_the_minima_u½Å": {"HSE06": 3.48, "DD-r²SCAN": 3.48, "HISS": 3.5, "r²SCAN": 3.18}, "longest_move_of_an_atom_Å": {"HSE06": 0.35, "DD-r²SCAN": 0.32, "HISS": 0.31, "r²SCAN": 0.31}, "part_of_each_relaxation_energy_from_ions_beyond_the_cell_eV": 0.28, "states": [{"charge": 1, "net_spin_μB": 1, "structure_in_HSE06": "One Si lies 0.66 Å from a 7-fold site of Hf, with 4 O at 1.63 to 1.67 Å. One Sn lies on a 7-fold site of Hf, with 6 O at 1.98 to 2.10 Å. Those two atoms are 3.27 Å apart.", "relaxation_is_a_rough_one_from_an_extended_curve_in": "HSE06, DD-r²SCAN and r²SCAN", "relaxation_energy_eV": {"HSE06": 1.22, "DD-r²SCAN": 1.31, "HISS": 1.37, "r²SCAN": 0.93}, "phonon_energy_meV": {"HSE06": 28, "DD-r²SCAN": 28, "HISS": 28, "r²SCAN": 25}, "Huang_Rhys_factor": {"HSE06": 37.0, "DD-r²SCAN": 40.0, "HISS": 42.0, "r²SCAN": 29.0}}, {"charge": 0, "net_spin_μB": 0, "structure_in_HSE06": "One Si lies 0.66 Å from a 7-fold site of Hf, with 4 O at 1.65 to 1.68 Å. One Sn lies on a 7-fold site of Hf, with 6 O at 1.99 to 2.11 Å. Those two atoms are 3.16 Å apart.", "relaxation_energy_eV": {"HSE06": 1.71, "DD-r²SCAN": 1.69, "HISS": 1.73, "r²SCAN": 1.43}, "phonon_energy_meV": {"HSE06": 31, "DD-r²SCAN": 31, "HISS": 32, "r²SCAN": 31}, "Huang_Rhys_factor": {"HSE06": 49.0, "DD-r²SCAN": 49.0, "HISS": 49.0, "r²SCAN": 41.0}}], "electron_capture": {"reaction": "Si_Hf–Sn_Hf(+1) + e⁻ → Si_Hf–Sn_Hf(0)", "centre": "attractive", "energy_released_eV": {"HSE06": 4.92, "DD-r²SCAN": 5.34, "HISS": 5.35, "r²SCAN": 4.41}, "Marcus's_barrier_eV": {"HSE06": 2.04, "DD-r²SCAN": 2.45, "HISS": 2.33, "r²SCAN": 2.21}, "emitted_light_eV": {"HSE06": 3.21, "DD-r²SCAN": 3.64, "HISS": 3.63, "r²SCAN": 2.98}, "its_width_at_0_K_eV": {"HSE06": 0.65, "DD-r²SCAN": 0.64, "HISS": 0.64, "r²SCAN": 0.61}, "doubts_on_the_cross_section": "An attractive centre often captures much faster through its hydrogen-like states.", "direct_multiphonon_cross_section_at_300_K_cm²": {"HSE06": "under 1e-24", "DD-r²SCAN": "under 1e-24", "HISS": "under 1e-24", "r²SCAN": "under 1e-24"}, "in_HSE06": {"coupling_eV_per_u½Å": 0.018, "coupling_taken_at": "Si_Hf–Sn_Hf(+1)", "Sommerfeld_factor_at_300_K": 10.0}}, "hole_capture": {"reaction": "Si_Hf–Sn_Hf(0) + h⁺ → Si_Hf–Sn_Hf(+1)", "centre": "neutral", "energy_released_eV": {"HSE06": 0.8, "DD-r²SCAN": 1.24, "HISS": 1.22, "r²SCAN": 0.17}, "barrier_rests_on_an_extended_curve_in": "HSE06, DD-r²SCAN and r²SCAN", "barrier_on_the_curves_eV": {"HSE06": 0.05, "DD-r²SCAN": 0.0, "HISS": 0.01}, "Marcus's_barrier_eV": {"HSE06": 0.08, "DD-r²SCAN": 0.01, "HISS": 0.02, "r²SCAN": 0.22}, "absorbed_light_that_frees_the_carrier_eV": {"HSE06": 2.51, "DD-r²SCAN": 2.94, "HISS": 2.95, "r²SCAN": 1.6}, "direct_multiphonon_cross_section_at_300_K_cm²": {"HSE06": 1.6e-15, "DD-r²SCAN": 7.6e-15, "HISS": 6.8e-15, "r²SCAN": 9.4e-18}, "its_range_among_the_hybrids_in_decades": 0.7, "in_HSE06": {"coupling_eV_per_u½Å": 0.014, "coupling_taken_at": "Si_Hf–Sn_Hf(+1)", "Sommerfeld_factor_at_300_K": 1.0, "coefficient_at_300_K_cm³_per_s": 1e-08, "cross_section_cm²": {"150 K": 1.5e-15, "450 K": 1.6e-15}, "its_activation_energy_near_300_K_eV": 0.0}}, "agreement_between_methods": {"the_level_lies": {"in the gap's lower half": "HSE06, DD-r²SCAN, HISS and r²SCAN"}, "the_lower_barrier_on_the_curves_is": {"the hole's": "HSE06, DD-r²SCAN, HISS and r²SCAN"}, "the_electron's_capture_is": {"inverted": "HSE06, DD-r²SCAN, HISS and r²SCAN"}, "the_hole's_capture_is": {"not inverted": "HSE06, DD-r²SCAN, HISS and r²SCAN"}, "range_of_λ_among_the_hybrids_as_percent_of_its_mean": 6}, "atoms_in_HSE06": {"orbital_that_takes_the_carrier": "By Löwdin's projections at x = 0.5 and one k-point, which can make like atoms differ, it has 53% on O10 (mostly p), 23% on O4 (mostly p) and 5% on O12 (mostly p), and 7% on the half of the atoms that is furthest from the defect.", "bonds_and_near_distances_that_change_most_Å_from_+1_to_0": ["O4–O10 2.14 → 2.55", "Hf4–O4 2.756 → 2.418", "Hf2–O10 2.155 → 2.032", "Hf5–O10 2.141 → 2.059", "Hf3–O11 2.063 → 2.141", "Hf3–O10 2.182 → 2.104", "Hf1–O3 2.171 → 2.117"], "columns": "atom | place at x = 0, in Å from the defect's middle | move to x = 1, in Å | moments at x = 0 and 1, in μB | Bader charges likewise", "nearest_atoms": ["Si1 | 0.41 -0.97 -1.26 | -0.07 0.01 0.10 | 0.01 0.00 | 3.29 3.27", "Sn1 | -0.41 0.97 1.26 | -0.01 -0.01 -0.01 | 0.00 0.00 | 2.62 2.62", "O1 | 1.10 0.12 -2.26 | -0.08 0.00 0.07 | 0.00 0.00 | -1.54 -1.55", "O3 | 0.69 -0.52 0.32 | 0.08 0.02 0.07 | 0.01 0.00 | -1.51 -1.51", "O4 | -1.21 -0.57 -1.28 | -0.07 0.02 0.34 | 0.32 0.00 | -1.34 -1.56", "O5 | 1.29 1.96 1.44 | -0.01 0.02 0.01 | 0.00 0.00 | -1.35 -1.35", "O6 | -1.19 2.07 -0.29 | 0.03 0.03 0.00 | 0.00 0.00 | -1.38 -1.38", "O7 | 0.31 0.14 3.00 | -0.01 0.01 0.01 | 0.00 0.00 | -1.36 -1.36", "O8 | -1.96 -0.27 1.84 | -0.01 0.01 0.06 | 0.00 0.00 | -1.39 -1.39", "O9 | -1.56 2.39 2.31 | 0.00 0.00 0.00 | 0.00 0.00 | -1.39 -1.40", "O10 | -1.30 -0.18 -3.38 | 0.00 0.05 -0.07 | 0.56 0.00 | -0.98 -1.35", "Hf1 | 2.42 -1.76 0.72 | 0.01 0.00 0.00 | 0.00 0.00 | 2.77 2.76", "Hf2 | 0.42 0.83 -4.19 | -0.07 -0.04 0.00 | 0.01 0.00 | 2.78 2.77", "Hf3 | -2.26 1.23 -2.02 | 0.07 -0.09 -0.01 | 0.00 0.00 | 2.78 2.79", "Hf4 | -2.71 -1.87 0.63 | 0.07 0.05 -0.04 | 0.00 0.00 | 2.75 2.77", "Hf5 | -1.84 -1.86 -4.59 | 0.03 0.08 0.03 | 0.01 0.00 | 2.77 2.77", "O11 | -3.42 2.74 -1.24 | 0.01 -0.03 0.01 | 0.00 0.00 | -1.36 -1.37", "O12 | -0.74 -0.22 -5.79 | 0.03 -0.01 -0.08 | 0.04 0.00 | -1.39 -1.40"]}, "curves_in_HSE06": {"columns": "x | Q in u½Å | the cell's energy in eV above its own minimum, of Si_Hf–Sn_Hf(+1) | of Si_Hf–Sn_Hf(0). Brackets mark a point that the curve leaves out, as one charge's electrons are changing their state there or before it, and a dash one that wasn't obtained.", "points": ["-1.28 | -4.46 | 2.636 | (8.061)", "-0.99 | -3.44 | 1.436 | 6.167", "-0.68 | -2.38 | 0.631 | 4.310", "-0.37 | -1.27 | 0.166 | 2.745", "0.00 | 0.00 | 0.000 | 1.427", "0.25 | 0.87 | 0.068 | 0.791", "0.50 | 1.74 | 0.255 | 0.348", "0.75 | 2.61 | 0.535 | 0.087", "1.00 | 3.48 | (0.793) | 0.000", "1.32 | 4.58 | (0.945) | 0.142", "1.65 | 5.74 | (1.395) | 0.609", "1.98 | 6.88 | (2.177) | 1.416", "2.31 | 8.03 | – | 2.622"]}, "host_crystal": {"primitive_cell_Å": ["5.1136 0.0000 -0.0068", "0.0000 5.1816 0.0000", "-0.8647 0.0000 5.2237"], "supercell_matrix": [[-1, 2, -1], [1, 2, 1], [2, -1, -1]], "nearest_image_Å": 12.4, "means_over_directions_in_r²SCAN": {"optical_permittivity": 4.55, "static_permittivity": 17.6, "mean_longitudinal_optical_phonon_meV": 83}, "masses_of_one_band_and_valley_in_HSE06": {"electron": {"density_of_states": 1.6, "harmonic_mean": 1.3}, "hole": {"density_of_states": 3.1, "harmonic_mean": 2.7}}}, "run_times": ["HSE06 relaxation and search for lower electronic states in our DFT code, 3 runs (144 atoms): 30 to 38 s each on one H100.", "HSE06 in our DFT code: both charges' relaxations, the points of both curves, and the searches for lower electronic states (144 atoms): 264 s on one H100.", "HSE06 relaxation of the perfect supercell, and band edges in the primitive cell, in our DFT code (144 atoms): 19 s on one H200.", "HSE06 electron–phonon couplings with the band edges in our DFT code (144 atoms): 112 s on one H100.", "DD-r²SCAN in our DFT code: both charges' relaxations, the points of both curves, and the searches for lower electronic states (144 atoms): 327 s on one H100.", "DD-r²SCAN relaxation of the perfect supercell, and band edges in the primitive cell, in our DFT code (144 atoms): 17 s on one H200.", "HISS in our DFT code: both charges' relaxations, the points of both curves, and the searches for lower electronic states (144 atoms): 326 s on one H100.", "HISS relaxation of the perfect supercell, and band edges in the primitive cell, in our DFT code (144 atoms): 49 s on one H200.", "r²SCAN in our DFT code: both charges' relaxations, the points of both curves, and the searches for lower electronic states (144 atoms): 1,382 s on 32 vCPUs (Intel Xeon 6975P-C).", "r²SCAN relaxation of the perfect supercell, and band edges in the primitive cell, in our DFT code (144 atoms): 20 s on 32 vCPUs (AMD EPYC)."]}